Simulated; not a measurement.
{"material": "amorphous Si₇₁Li₂₉ oxide", "family": "silicate glasses and oxynitrides", "design": {"base": "Si", "second": "Li", "second_percent": 29, "third": null, "third_percent": 0, "fourth": null, "fourth_percent": 0, "nitrogen": 0}, "nominal_atomic_percent": {"Li": 11.31, "O": 61.01, "Si": 27.68}, "method": "One cell of this glass, which learned potentials quenched from the melt and DFT then relaxed. One cell's values scatter about the glass's. Springs kept the hot anions from pairing. So fast a quench leaves more disorder than a real glass has, and the composition may really crystallise or unmix. VASP then calculated the cells in r²SCAN+rVV10 at one k-point, without spin. A cell counts as relaxed if no force is over 0.15 eV/Å. A learned potential proposes how the ions follow a strain or a field, and directions in which it slides are pinned. That can leave one cell's modulus a fifth too high. The moduli are Voigt's averages, an upper bound. Neighbours are counted within 1.32 times the cation's usual distance to its three nearest anions, and their means are over the cations. The mean bond length averages each kind of bond's median. The formation energy is from the elements' crystals and molecules, whose runs had their own cutoff and k-meshes, with no correction. The electrons' responses are plain r²SCAN's. The spectrum is of independent electrons on a finer mesh, with the empty bands raised by HSE06's shift. Tauc's line is fitted where α is 30,000 to 200,000 per cm, and no gap is given where it ends well below the cells' lowest transitions. The index is at 633 nm, from ε∞ in a finite field, with that spectrum's dispersion.", "check_against_measurements": {"summary": "Against measurements on dense films and bulk glasses of oxides and oxynitrides, this method's mean error, and its root-mean-square error in a change, were: density 1% low and 5% (45 cases); Young's modulus 18% low and 21% (29 cases); index 1% high and 3% (34 cases); dielectric constant κ 3% low and 37% (76 cases); Tauc gap 13% low and 23% (31 cases, and 1 with no value). Over amorphous materials of all sorts, they were 1% high and 2% for 50 bond lengths, and 1% high and 13% for 53 coordination numbers. No formation energy or thermal conductivity was compared.", "properties": {"density": {"bar": "met", "least_change_taken_as_resolved": "12%"}, "Young's modulus": {"bar": "missed, with an error in a change of 21% (23% among films), against a bar of 11% and 64% for predicting no change", "least_change_taken_as_resolved": "26%"}, "refractive index": {"bar": "missed, with an error in a change of 4.1% among films, against a bar of 3.5% and 19% for predicting no change", "least_change_taken_as_resolved": "7%"}, "dielectric constant κ": {"bar": "missed, with an error in a change of 37% (45% among films), against a bar of 15% and 90% for predicting no change", "least_change_taken_as_resolved": "57%"}, "Tauc gap": {"bar": "missed, with an error in a change of 23%, against a bar of 9% and 39% for predicting no change", "least_change_taken_as_resolved": "26%"}, "mean bond length": {"bar": "missed, with an error in a change of 2.7% among films, against a bar of 2% and 22% for predicting no change", "least_change_taken_as_resolved": "4%"}, "mean coordination number": {"bar": "missed, with an error in a change of 13% (15% among films), against a bar of 10% and 69% for predicting no change", "least_change_taken_as_resolved": "17%"}}}, "atoms_in_the_cell": {"Li": 12, "O": 62, "Si": 28}, "density_g_per_cm3": 2.221, "youngs_modulus_gpa": 56.193, "mean_coordination": 3.775, "mean_bond_length_angstrom": 1.715, "formation_energy_ev_per_atom": -2.869, "static_dielectric_constant": 4.808, "refractive_index": 1.489, "tauc_gap_ev": 7.041, "bulk_modulus_gpa": 28.678, "shear_modulus_gpa": 23.944, "electronic_dielectric_constant": 2.193, "hse06_gap_between_levels_at_gamma_ev": 5.886, "failures": [], "structure_from_the_learned_potential": {"cubic_cell_side_angstrom": 11.132, "positions_angstrom": {"Li": [[9.148, 9.535, 3.444], [10.594, 0.759, 4.4], [1.498, 9.28, 10.474], [11.051, 4.733, 6.438], [4.046, 3.135, 0.501], [7.38, 2.015, 7.915], [3.55, 5.324, 2.803], [9.565, 8.47, 0.376], [2.184, 3.138, 3.627], [3.784, 8.778, 9.346], [5.791, 10.903, 8.278], [3.753, 11.097, 10.135]], "O": [[7.498, 1.464, 5.982], [7.311, 5.583, 10.757], [5.467, 3.71, 10.071], [7.901, 3.632, 9.103], [10.152, 4.081, 7.765], [9.829, 0.4, 10.915], [7.673, 3.92, 6.111], [6.22, 10.838, 4.595], [6.004, 7.916, 3.969], [2.937, 7.102, 7.668], [4.122, 5.193, 6.255], [2.558, 10.126, 8.915], [5.784, 2.859, 4.448], [10.982, 7.961, 4.958], [0.18, 4.014, 1.633], [9.302, 9.772, 1.687], [9.707, 5.578, 5.136], [5.366, 7.507, 6.934], [8.349, 2.874, 3.831], [5.422, 9.9, 9.797], [4.672, 1.029, 2.934], [1.757, 4.829, 7.225], [8.736, 10.255, 9.014], [7.135, 6.666, 1.914], [3.749, 3.362, 8.16], [3.035, 8.528, 11.119], [5.096, 6.858, 0.212], [3.878, 7.424, 2.435], [1.259, 1.332, 4.446], [9.597, 8.775, 7.013], [0.326, 6.97, 7.308], [5.307, 9.252, 1.201], [6.514, 2.673, 1.943], [7.817, 6.512, 6.577], [7.285, 10.903, 0.358], [3.796, 1.799, 10.347], [10.747, 6.341, 2.84], [7.221, 5.578, 4.228], [4.058, 3.535, 2.422], [2.789, 2.947, 5.704], [1.359, 6.059, 9.587], [8.964, 10.8, 4.735], [1.006, 9.515, 6.793], [5.694, 1.575, 8.396], [1.853, 4.98, 3.437], [6.228, 5.634, 8.466], [7.321, 8.298, 11.04], [3.615, 7.454, 5.036], [7.425, 8.111, 8.425], [8.677, 7.66, 3.821], [1.832, 0.854, 7.066], [3.755, 0.543, 5.364], [8.789, 1.254, 1.944], [9.306, 1.635, 8.568], [7.332, 10.164, 6.833], [10.258, 5.733, 11.117], [4.043, 9.702, 3.733], [0.073, 8.129, 10.713], [8.756, 3.869, 1.352], [0.127, 10.989, 8.785], [1.461, 6.21, 1.038], [10.227, 3.251, 10.372]], "Si": [[10.088, 6.873, 4.175], [4.192, 8.06, 0.918], [3.998, 6.794, 6.458], [8.133, 5.346, 5.553], [8.798, 11.083, 0.973], [6.711, 6.863, 0.377], [0.847, 5.372, 2.302], [11.072, 8.351, 6.546], [6.324, 9.662, 11.093], [4.681, 11.119, 4.168], [4.672, 2.476, 9.21], [10.123, 4.203, 0.535], [9.51, 3.258, 8.904], [0.511, 6.627, 10.884], [8.317, 9.302, 7.805], [8.107, 2.677, 2.217], [3.149, 4.015, 6.853], [5.208, 2.572, 2.922], [1.459, 10.655, 7.909], [2.337, 1.342, 5.605], [1.579, 6.245, 8.028], [9.825, 0.291, 9.323], [7.583, 11.036, 5.454], [6.725, 4.601, 9.62], [4.395, 8.152, 3.799], [7.215, 6.997, 3.454], [6.69, 6.92, 7.643], [7.278, 2.761, 5.045]]}}, "structure_relaxed_by_dft": {"cubic_cell_side_angstrom": 11.165, "positions_angstrom": {"Li": [[9.153, 9.563, 3.438], [10.661, 0.724, 4.416], [1.502, 9.329, 10.535], [11.104, 4.722, 6.437], [4.075, 3.125, 0.504], [7.416, 2.053, 7.914], [3.547, 5.342, 2.798], [9.561, 8.493, 0.355], [2.174, 3.138, 3.628], [3.779, 8.792, 9.362], [5.84, 10.936, 8.292], [3.772, 11.125, 10.15]], "O": [[7.525, 1.468, 5.986], [7.336, 5.597, 10.8], [5.506, 3.716, 10.103], [7.938, 3.667, 9.122], [10.194, 4.081, 7.777], [9.839, 0.411, 10.939], [7.7, 3.927, 6.124], [6.25, 10.863, 4.605], [6.017, 7.934, 3.98], [2.943, 7.121, 7.689], [4.135, 5.208, 6.284], [2.546, 10.154, 8.954], [5.805, 2.871, 4.466], [11.013, 7.974, 4.985], [0.168, 4.041, 1.638], [9.304, 9.804, 1.672], [9.731, 5.594, 5.15], [5.386, 7.518, 6.953], [8.366, 2.889, 3.829], [5.435, 9.914, 9.812], [4.7, 1.035, 2.955], [1.774, 4.836, 7.27], [8.769, 10.284, 9.031], [7.169, 6.694, 1.926], [3.782, 3.377, 8.198], [3.044, 8.53, 11.15], [5.118, 6.87, 0.231], [3.892, 7.452, 2.446], [1.294, 1.344, 4.466], [9.62, 8.783, 7.039], [0.334, 6.983, 7.328], [5.32, 9.277, 1.193], [6.521, 2.699, 1.952], [7.84, 6.522, 6.606], [7.293, 10.931, 0.338], [3.836, 1.794, 10.371], [10.768, 6.366, 2.853], [7.238, 5.597, 4.251], [4.061, 3.54, 2.437], [2.815, 2.95, 5.747], [1.357, 6.093, 9.62], [8.998, 10.823, 4.753], [0.989, 9.542, 6.827], [5.735, 1.588, 8.414], [1.843, 5.002, 3.449], [6.249, 5.661, 8.505], [7.336, 8.317, 11.068], [3.629, 7.477, 5.056], [7.44, 8.141, 8.446], [8.696, 7.684, 3.844], [1.85, 0.842, 7.087], [3.788, 0.546, 5.388], [8.777, 1.261, 1.93], [9.32, 1.651, 8.601], [7.365, 10.201, 6.852], [10.283, 5.759, 11.149], [4.064, 9.733, 3.748], [0.066, 8.163, 10.746], [8.779, 3.879, 1.347], [0.118, 11.046, 8.801], [1.448, 6.238, 1.046], [10.253, 3.275, 10.402]], "Si": [[10.11, 6.895, 4.193], [4.207, 8.077, 0.923], [4.01, 6.814, 6.48], [8.158, 5.359, 5.575], [8.804, 11.121, 0.96], [6.736, 6.878, 0.389], [0.835, 5.398, 2.312], [11.098, 8.366, 6.573], [6.337, 9.682, 11.114], [4.707, 11.149, 4.184], [4.709, 2.486, 9.238], [10.147, 4.226, 0.534], [9.544, 3.275, 8.929], [0.507, 6.658, 10.919], [8.341, 9.325, 7.826], [8.119, 2.693, 2.215], [3.17, 4.026, 6.892], [5.222, 2.585, 2.942], [1.451, 10.686, 7.938], [2.369, 1.346, 5.633], [1.585, 6.26, 8.057], [9.843, 0.3, 9.345], [7.612, 11.068, 5.468], [6.756, 4.622, 9.653], [4.407, 8.177, 3.815], [7.233, 7.015, 3.471], [6.712, 6.94, 7.669], [7.304, 2.772, 5.054]]}}, "run_times": ["melt and quench on the learned potential PET-MAD-S 1.6 (with VASP's single points, to correct its pressure), 6 runs (96 to 102 atoms): 6,478 to 9,008 s each on 4 vCPUs (AMD EPYC).", "r²SCAN+rVV10 relaxation in VASP, 6 runs (96 to 102 atoms): 179 to 558 s each on 16 vCPUs (AMD EPYC, Intel Xeon).", "r²SCAN response to a field in VASP, 4 runs (96 to 102 atoms): 753 to 1,499 s each on 16 vCPUs (AMD EPYC, Intel Xeon).", "r²SCAN+rVV10 force constants in VASP, 4 runs (96 to 102 atoms): 387 to 514 s each on 16 vCPUs (AMD EPYC, Intel Xeon).", "r²SCAN+rVV10 elastic constants in VASP, 6 runs (96 to 102 atoms): 583 to 1,127 s each on 16 vCPUs (AMD EPYC, Intel Xeon).", "HSE06 levels in VASP, 4 runs (96 to 102 atoms): 134 to 450 s each on 16 vCPUs (AMD EPYC, Intel Xeon).", "r²SCAN optical spectrum in VASP, 4 runs (96 to 102 atoms): 313 to 894 s each on 16 vCPUs (AMD EPYC, Intel Xeon).", "r²SCAN response to a field in VASP (again, by damped steps, as the Born charges had missed their sum rule) (102 atoms): 2,359 s on 16 vCPUs (AMD EPYC)."]}